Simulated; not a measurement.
{"formula": "Ba2InNbO6", "space_group": "Fm-3m", "property": "point defect", "of": {"defect": "K on Ba's site"}, "method": {"name": "HSE06 supercell at one k-point, with the atoms held where r²SCAN left them after a search in PBEsol, and corrected for its size", "program": "VASP 6.6.1, with our DFT code for the band gap and the permittivities, and pydefect 0.10.1 for the correction", "known_error": "Only two deep acceptors' levels were checked, which were 0.06 and 0.13 eV deeper than measured; it binds localised holes less deeply than our study in r²SCAN, by up to 2 eV in the widest gaps."}, "notes": ["Charges from +1 to −1 were calculated, in a supercell of 60 atoms whose images lie 10.2 Å apart. There, at one mean-value k-point, away from Γ, VASP relaxed nine defect structures with PBEsol, and then, with r²SCAN, the best at each charge that the defect held. A relaxation stops, often at its first step in the second functional, once it is predicted to gain under 4 meV more in the first or 8 meV in the second, and that gain is counted. One that runs out of steps may have up to 50 meV left. The size correction (after Kumagai and Oba) uses a static permittivity of 29.", "This K has no valence electron left to give once the defect's charge is −1, so at +1 the further holes are on the host's atoms. Only the nearest neighbours are listed, so longer bonds may be left out.", "In such a compound of Nb, HSE06's gap may be too wide as well as too narrow, and the levels' depths err with it.", "The remaining notes are on the crystal's structure and ground state.", "In a wide-gap oxide of Ti, V, Nb, Ta, Mo or W, the gap in r²SCAN is typically 0 to 15% below the measured edge of absorption, by our tests."], "caution": "Some of these results are doubtful; see the notes after them.", "values": {"host_band_gap_eV": 5.12, "stable_charges": [1, -1], "transition_levels": [{"charges": "+1/-1", "above_valence_band_eV": 0.51, "below_conduction_band_eV": 4.61}]}, "structure": {"cell": {"a": 8.307}, "sites": [["Ba", "8c", 0.25, 0.25, 0.25], ["In", "4a", 0, 0, 0], ["Nb", "4b", 0.5, 0.5, 0.5], ["O", "24e", 0.2603, 0, 0]], "relaxed_in": "r²SCAN", "starting_structure": "a calculated one from the Materials Project"}, "ground_state": {"method": "r²SCAN", "program": "our DFT code", "energy_above_hull_meV_per_atom": 0, "magnetic_order": "none"}, "notes_on_the_results": {"notes": ["VASP then ran HSE06 on three of the defect's structures and on the perfect cell, with the atoms held. Those are the states that were stable in r²SCAN or might become so, and the hybrid hasn't tested any other charge. The valence-band top is the perfect cell's highest level, moved by r²SCAN's step from its k-point to the true top, and the gap of 5.1 eV is HSE06's by our DFT code.", "As the Fermi level rises through the gap, the defect's charge goes from +1 to −1. (+1/−1) lies 0.51 eV above the valence-band top and 4.61 eV below the conduction-band bottom. It takes more than one electron at once (negative U), and there the charge 0 lies 0.12 eV higher.", "Counting from the valence-band top, the study from r²SCAN's energies, in the same gap, has (+1/0) unsettled at 0.29 eV; (0/−1) at 0.61 eV. That study's energy at a charge of 0 isn't plain r²SCAN's, whose self-interaction tends to spread a carrier. The trapped hole's energy is taken from its orbital, as calculated in the same structure without that carrier.", "At a charge of −1, it has 12 O at 2.98 to 3.01 Å, 4 In at 3.58 Å and 4 Nb at 3.58 Å, where Ba had 12 O at 2.94 Å, 4 In at 3.60 Å and 4 Nb at 3.60 Å. At a charge of +1, it has 11 O at 2.63 to 3.13 Å, where Ba had 12 O at 2.94 Å (of which 1 O is now 3.21 Å away), and 2 O atoms have moved 0.7 to 0.8 Å towards the defect's site, and two O have formed a bond of 1.55 Å.", "At a charge of +1, HSE06 leaves a force of 1.0 eV/Å, net of any in the perfect cell, on an atom, so that state might gain up to some tenths of an eV by relaxing. With self-interaction taken out, the study in r²SCAN traps a hole 0.61 eV from the valence-band top, at a charge of 0. Methods can differ by half an eV or more on such a carrier, even on one structure."]}, "run_times": {"this_property": ["Our DFT code, r²SCAN single point (10 atoms, 4×4×4 k-mesh): 7 s on 4 vCPUs (AMD EPYC).", "Our DFT code, HSE06 single point (10 atoms, 4×4×4 k-mesh): 28 s on 16 vCPUs (AMD EPYC).", "Our DFT code, r²SCAN single point with band energies (10 atoms, 5×5×5 k-mesh, bands at 4 k-points): 13 s on 4 vCPUs (AMD EPYC).", "Our DFT code, r²SCAN DFPT Γ-point phonons, permittivity and Born charges with their ground state (10 atoms, 4×4×4 k-mesh, further k-points of its own for the field's response): 39 s on 4 vCPUs (AMD EPYC).", "pydefect, finite-size charge corrections, 17 runs: 2 to 3 s each on 4 vCPUs (AMD EPYC), summing to 37 s.", "Its runs, timed or not, include those on the perfect crystal, and the semilocal search for the defect's structures."]}}